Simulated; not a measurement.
{"formula": "CsDy2Ag3Te5", "space_group": "Cmcm", "property": "relaxed structure and formation energy", "method": {"name": "r²SCAN+rVV10", "program": "our DFT code"}, "notes": ["A learned potential took the relaxation's first steps, and DFT finished it. No distortion of lower symmetry was looked for, except any that an order of spins or orbitals brings, so the crystal may be unstable against one.", "The values with spin–orbit coupling rest on a further run, with no atom moved. All the others leave it out. In our tests on six compounds, our DFT code and VASP differed by 0.01 eV per atom on average in the coupling's effect on the formation energy.", "The hull is built from a list of measured and predicted phases of these elements, in the same method. Most of those were relaxed by a learned potential and then loosely by DFT, which in a few left the potential's cell as it was.", "A label such as Ag1 counts that element's sites, in the structure's order.", "The formation energy is relative to bcc Cs, fcc Ag, hcp Dy (taken without spin, though weak 5d moments would lower that metal by about 20 meV per atom in r²SCAN with 4f frozen) and trigonal Te.", "Our list of phases has no other structure of this formula, so none was compared.", "Dy is calculated as trivalent, with its 4f electrons held in the core, so their moment and levels are left out. Its PAW file is pslibrary's, regenerated with an added f projector that was set by agreement with VASP.", "Holding 4f in the core leaves false steps in formation energy from one lanthanide to the next. The energy above the hull mostly cancels these steps. A frozen 4f shell overstates the lanthanides' contraction. In our r²SCAN tests against measured cells, insulators' volumes were typically 2% too large with Pr or Nd and 1 to 2% too small with Dy to Tm, against 0.5% too large with Y, La or Lu.", "r²SCAN+rVV10 puts Cu's and Ag's filled d levels too high, so such a compound's gap is typically 0.6 to 1.1 eV too narrow, and can close.", "With spin–orbit coupling a gap in r²SCAN+rVV10 is usually too narrow, so it needn't be nearer the real one than the gap without.", "Its values with spin–orbit coupling are our DFT code's without it, plus the changes that VASP finds in r²SCAN, since our DFT code can't add it with our PAW files that hold 4f electrons in the core."], "values": {"formation_energy_eV_per_atom": -1.044, "energy_above_hull_meV_per_atom": 0, "band_gap_eV": 1.27, "gap_is_direct": false, "least_direct_gap_eV": 1.37, "density_g_per_cm3": 6.97, "volume_Å3_per_atom": 30.77, "magnetic_order_without_4f_moments": "none", "formation_energy_with_spin_orbit_eV_per_atom": -1.032, "band_gap_with_spin_orbit_eV": 1.08, "least_direct_gap_with_spin_orbit_eV": 1.18, "dimensions_of_bonding": 3, "is_polar": false, "nearest_neighbours_Å": {"Ag–Te": 2.76, "Dy–Te": 3.06, "Cs–Te": 3.77}, "neighbours": {"Cs": "8 Te (2 at 3.77, 2 at 3.83 and 4 at 3.85 Å)", "Ag1": "4 Te (2 at 2.76 and 2 at 2.86 Å) [AgTe₄ tetrahedron, angles 108 to 115°]", "Ag2": "4 Te (2 at 2.82, 1 at 2.84 and 1 at 2.86 Å) and 1 Ag at 2.93 Å [AgTe₄ tetrahedron, angles 107 to 118°]", "Dy": "6 Te at 3.06 to 3.13 Å [DyTe₆ octahedron, angles 84 to 95°]", "Te1": "2 Ag at 2.76 Å (110° apart), 2 Dy at 3.06 Å and 2 Cs at 3.77 Å", "Te2": "2 Ag at 2.82 Å, 3 Dy (1 at 3.07 and 2 at 3.13 Å) and 1 Cs at 3.83 Å", "Te3": "3 Ag (1 at 2.84 and 2 at 2.86 Å), 2 Dy at 3.10 Å and 2 Cs at 3.85 Å"}, "shortest_distances_of_other_pairs_Å": {"Ag–Dy": 3.7}, "lowest_mixture_of_other_formulas": [{"formula": "CsDy3Te5", "space_group": "Pnma", "share_of_atoms": 0.545, "formation_energy_eV_per_atom": -1.684, "structure_is_by_analogy": true}, {"formula": "CsAg5Te3", "space_group": "P4_2/mnm", "share_of_atoms": 0.273, "formation_energy_eV_per_atom": -0.35, "structure_is_from": "the Materials Project"}, {"formula": "Ag2Te", "space_group": "P2_1/c", "share_of_atoms": 0.182, "formation_energy_eV_per_atom": -0.081, "structure_is_from": "the Materials Project"}], "energy_above_that_mixture_meV_per_atom": -16}, "measured": ["Measured at an unlisted temperature: a = 4.523 Å, b = 16.286 Å and c = 18.471 Å (Meng et al., Inorganic Chemistry, 2014; COD 4340038). The relaxed volume is 0.5% smaller. In the measured cell, the relaxed fractional coordinates put every atom within 0.04 Å of its measured place.", "Measured: volume 30.92 Å³/atom (293 K, diffraction)."], "structure": {"cell": {"a": 4.521, "b": 16.207, "c": 18.476}, "sites": [["Cs", "4c", 0, 0.0567, 0.25], ["Ag", "4c", 0, 0.3405, 0.25], ["Ag", "8f", 0, 0.4179, 0.5334], ["Dy", "8f", 0, 0.1925, 0.5943], ["Te", "4c", 0, 0.7432, 0.25], ["Te", "8f", 0, 0.1765, 0.0715], ["Te", "8f", 0, 0.4356, 0.1193]], "relaxed_in": "r²SCAN+rVV10", "before_relaxation": {"source": "a measured one from the Crystallography Open Database", "space_group": "Cmcm", "cell": {"a": 4.523, "b": 16.286, "c": 18.471}, "sites": [["Cs", "4c", 0, 0.0576, 0.25], ["Ag", "4c", 0, 0.3416, 0.25], ["Ag", "8f", 0, 0.4174, 0.5354], ["Dy", "8f", 0, 0.1923, 0.5943], ["Te", "4c", 0, 0.7449, 0.25], ["Te", "8f", 0, 0.1773, 0.0716], ["Te", "8f", 0, 0.4352, 0.1182]]}}, "notes_on_the_results": {"notes": ["Through its 4 Te, Ag1 shares edges with 4 Dy, and corners with 6 Ag (Ag–Te–Ag 110 to 156°). Through its 4 Te, Ag2 shares edges with 1 Ag and 3 Dy, and corners with 4 Ag (Ag–Te–Ag 107 to 156°) and 4 Dy. Through its 6 Te, Dy shares edges with 5 Ag and 4 Dy, and corners with 4 Ag and 1 Dy (Dy–Te–Dy 140°). That count leaves out Cs.", "The relaxed crystal is itself among the listed phases, one from the Materials Project, and the Materials Project or the COD lists a sample in its space group.", "No moments survive from a start with parallel spins.", "The band gap is indirect, from Γ to the zone-boundary point k = (0, 1, 0). The least direct gap lies at Γ. Here k is in the reciprocal axes of the conventional cell.", "In VASP's r²SCAN, the gap with spin–orbit coupling is 1.11 eV, against 1.30 eV without it. Its band edges weren't searched for again with spin–orbit coupling, so its gap with that may be too wide."], "on_the_method": {"known_error": "On compounds with a large volume per atom in our tests, it missed measured formation enthalpies by 0.06 eV per atom and volumes by 1.7% on average. Its competing phases and elements may have used any of our builds. Put on one zero, their energies agreed within 0.13 meV per atom in nine of ten, but about one magnetic run in fifty ended in another state."}}, "run_times": {"relaxation_and_ground_state": ["The learned potential PET-OMat, first guess at the structure, which DFT may not use (22 atoms): 12 s on 4 vCPUs (AMD EPYC).", "Our DFT code, r²SCAN+rVV10 single point, 2 runs (22 atoms): 43 s (54 k-points) and 64 s (20 k-points, spin-polarised) on 4 vCPUs (AMD EPYC).", "Our DFT code, r²SCAN+rVV10 relaxation (22 atoms, 20 k-points, 5 steps): 31 s on 4 vCPUs (Intel Xeon 6975P-C).", "Our DFT code, r²SCAN+rVV10 single point with band energies (22 atoms, 20 k-points, bands at 29 k-points): 25 s on 16 vCPUs (AMD EPYC).", "Our DFT code, r²SCAN+rVV10 single point with band energies (22 atoms, 20 k-points, bands at 8 k-points): 25 s on 4 vCPUs (AMD EPYC 9R45)."]}}